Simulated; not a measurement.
{"formula": "Sr4AlNbO8", "space_group": "P2_1/c", "property": "point defect", "of": {"defect": "Nb on Al's site"}, "method": {"name": "DD-RSH-CAM supercell at one k-point, with the atoms held where r²SCAN left them after a search in PBEsol, and corrected for its size", "program": "VASP 6.6.1, with our DFT code for the band gap and the permittivities, and pydefect 0.10.1 for the correction"}, "notes": ["Charges from +2 to 0 were calculated, in a supercell of 112 atoms whose images lie 9.2 Å apart. There, at one mean-value k-point, away from Γ, VASP relaxed eleven defect structures with PBEsol, and then, with r²SCAN, the best at each charge that the defect held. A relaxation stops, often at its first step in the second functional, once it is predicted to gain under 4 meV more in the first or 8 meV in the second, and that gain is counted. One that runs out of steps may have up to 50 meV left. The size correction (after Kumagai and Oba) uses a static permittivity of 16 to 43 by axis.", "The exact exchange is cut off at 7.3 Å, the radius of a sphere of the supercell's volume, but the nearest images lie only 9.2 Å apart. A bond's or an ion's electrons spread over an Å or two, so they partly exchange with their own copies, which lowers the valence band, and can put a level in DD-RSH-CAM too high in the gap by perhaps 0.2 eV.", "The remaining notes are on the crystal's structure and ground state.", "In a wide-gap oxide of Ti, V, Nb, Ta, Mo or W, the gap in r²SCAN is typically 0 to 15% below the measured edge of absorption, by our tests."], "caution": "Some of these results are doubtful; see the notes after them.", "structure": {"cell": {"a": 7.175, "b": 5.821, "c": 19.715, "beta": 97.55}, "sites": [["Sr", "4e", 0.0019, 0.2499, 0.3651], ["Sr", "4e", 0.2115, 0.2205, 0.5463], ["Sr", "4e", 0.3611, 0.7162, 0.7906], ["Sr", "4e", 0.4738, 0.7516, 0.0966], ["Al", "4e", 0.2321, 0.7163, 0.4428], ["Nb", "4e", 0.1609, 0.2406, 0.7111], ["O", "4e", 0.0026, 0.5108, 0.7442], ["O", "4e", 0.049, 0.7099, 0.8747], ["O", "4e", 0.1604, 0.699, 0.0219], ["O", "4e", 0.2526, 0.0844, 0.9431], ["O", "4e", 0.2885, 0.0333, 0.1617], ["O", "4e", 0.2964, 0.5097, 0.1786], ["O", "4e", 0.3212, 0.2239, 0.2948], ["O", "4e", 0.439, 0.6589, 0.9216]], "relaxed_in": "r²SCAN", "starting_structure": "a calculated one from the Materials Project"}, "values": {"stable_charges": null, "transition_levels": null}, "ground_state": {"method": "r²SCAN", "program": "our DFT code", "energy_above_hull_meV_per_atom": 5, "magnetic_order": "none"}, "notes_on_the_results": {"notes": ["VASP then ran DD-RSH-CAM on three of the defect's structures and on the perfect cell, with the atoms held. Those are the states that were stable in r²SCAN or might become so, with any other spin that lay lowest in PBEsol but that neither of the two could hold, and the hybrid hasn't tested any other charge. The valence-band top is the perfect cell's highest level, moved by r²SCAN's step from its k-point to the true top, and the gap of 6.2 eV is DD-RSH-CAM's by our DFT code. DD-RSH-CAM's share of exact exchange falls from 100% at short range to 28% at long range, which is the inverse of the crystal's electronic permittivity, and is half way between at 0.3 Å. Where a band edge is made of d levels whose shell isn't full, DD-RSH-CAM's gap can be far too wide: by 1 to 3 eV in the monoxides from MnO to NiO (Liu et al., 2020, J. Phys.: Condens. Matter 32, 015502). In our tests it is 0.7 eV too wide in TiO₂, whose shell is empty, and in LiCoO₂, whose cobalt has no moment, it is 6.5 eV where HSE06 gives 4.2.", "Its levels in DD-RSH-CAM aren't settled, since the exact exchange reaches too far for a supercell of this shape.", "Counting from the valence-band top, the study from r²SCAN's energies, in HSE06's gap of 4.6 eV, has (+2/+1) at 3.50 eV; (+1/0) not settled. That puts (+2/+1) 1.10 eV below HSE06's conduction-band bottom. That study's energy at a charge of +1 isn't plain r²SCAN's, whose self-interaction tends to spread a carrier. The trapped electron's energy is taken from its orbital, as calculated in the same structure without that carrier. Not all of that study's levels are settled.", "These further numbers aren't settled. By DD-RSH-CAM's own states, at +2, +1 and 0, (+2/+1) lies 1.38 eV below the conduction-band bottom, and (+1/0) lies 0.03 eV below the conduction-band bottom."], "on_the_method": {"known_error": "This sort of defect wasn't checked systematically, but donors' levels deeper than 0.1 eV were 0.4 eV from measured ones on average, and anion vacancies' 0.2 eV."}}, "run_times": {"this_property": ["Our DFT code, r²SCAN DFPT permittivity and Born charges with their ground state (56 atoms, 12 k-points, further k-points of its own for the field's response): 70 s on 16 vCPUs (AMD EPYC).", "Our DFT code, RPA@r²SCAN dielectric matrix at one q-point with its ground state (56 atoms, 2 k-points, 3,405 empty bands, 100 eV screening cutoff): 8.2 min on 16 vCPUs (AMD EPYC).", "Our DFT code, DD-RSH-CAM single point (56 atoms, 8 k-points): 4.1 min on 32 vCPUs (Intel Xeon).", "Our DFT code, DD-RSH-CAM's screened stand-in single point with band energies (56 atoms, 8 k-points, bands at 1 k-point): 4.6 min on 32 vCPUs (AMD EPYC).", "Our DFT code, r²SCAN single point (56 atoms, 12 k-points): 9 s on 16 vCPUs (AMD EPYC).", "Our DFT code, HSE06 single point with band energies (56 atoms, 8 k-points, bands at 1 k-point): 3.5 min on 32 vCPUs (Intel Xeon).", "Our DFT code, r²SCAN single point with band energies (56 atoms, 24 k-points, bands at 4 k-points): 17 s on 16 vCPUs (AMD EPYC).", "Our DFT code, r²SCAN DFPT Γ-point phonons, permittivity and Born charges with their ground state (56 atoms, 12 k-points, further k-points of its own for the field's response): 4.1 min on 16 vCPUs (AMD EPYC).", "pydefect, finite-size charge corrections, 13 runs: 2 to 4 s each on 4 vCPUs, summing to 40 s.", "Its runs, timed or not, include those on the perfect crystal, and the semilocal search for the defect's structures."]}}